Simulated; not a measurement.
{"formula": "Y3NiPd", "space_group": "C2/m", "property": "orbital make-up of the electronic states", "method": {"name": "r²SCAN, with Löwdin's projections of the states", "program": "our DFT code", "known_error": "In our tests on 61 crystals, our DFT code and VASP agreed within 0.05 eV on a centre and 1 point on a share nine times in ten, but another choice of orbitals often changes a share by 10 to 60% of itself, and typically moves a centre by 0.1 eV, or by 0.3 for an early metal's d and 0.7 for a metal's p."}, "notes": ["Our DFT code projects the states on free atoms' orbitals, made orthogonal by Löwdin's method, and our own script averages over energy, so counts and shares are approximate.", "A shell's centre is the mean energy of the middle 80% of its filled states, over all its element's atoms, and its marks are the means around their 10% and 90% points. Its count includes its share of the bonds, so a formally empty shell has one too.", "Energies are from the Fermi level, and states are counted down to −12 eV, or −17 for Y 4d. A shell may have gaps between its marks, so its centre is a mean and needn't be a level. Weight in a distant band can pull a mark far out, and the centre too.", "Densities of states are of both spins, and are converged to about 5%, except beside narrow peaks and in dips. Those at the Fermi level are averaged over about 0.1 eV, so beside a steep edge they take in its tail.", "The rest of the states lies in shells that aren't named, such as most elements' outer s, or in no orbital, as between the atoms. Most metals' empty p shells aren't projected on, so their neighbours' counts and shares take in part of that weight.", "The d shell of Y is wide enough to take in part of the neighbours' states, so its weight in the filled states and at the Fermi level can be too high."], "values": {"filled_shells": {"Y 4d": {"electrons_per_atom": 2.0, "centre_eV": -1.74, "lower_mark_eV": -3.8, "upper_mark_eV": -0.2}, "Ni 3d": {"electrons_per_atom": 8.9, "centre_eV": -2.04, "lower_mark_eV": -2.7, "upper_mark_eV": -1.3}, "Pd 4d": {"electrons_per_atom": 9.3, "centre_eV": -3.52, "lower_mark_eV": -4.2, "upper_mark_eV": -2.6}}, "states_at_the_fermi_level_per_eV_per_atom": 0.78, "mean_states_per_eV_per_atom_in_ranges_from_the_fermi_level": {"−1.5 to 0 eV": 0.7, "−0.3 to 0 eV": 0.92, "0 to 0.3 eV": 1.05, "0 to 1.5 eV": 1.07}, "shares_at_the_fermi_level_percent": {"Y 4d": 71, "Ni 3d": 9, "Pd 4d": 3, "the rest": 18}, "states_at_the_fermi_level_per_eV_per_atom_of_its_element": {"Y 4d": 0.92, "Ni 3d": 0.33, "Pd 4d": 0.11}}, "structure": {"cell": {"a": 10.138, "b": 6.454, "c": 7.891, "beta": 113.08}, "sites": [["Y", "4i", 0.0093, 0, 0.2334], ["Y", "4i", 0.3025, 0, 0.6606], ["Y", "4i", 0.3173, 0, 0.1496], ["Ni", "4g", 0, 0.3138, 0], ["Pd", "4h", 0, 0.2861, 0.5]], "relaxed_in": "r²SCAN", "starting_structure": "a calculated one from the Alexandria database"}, "ground_state": {"method": "r²SCAN", "program": "our DFT code", "energy_above_hull_meV_per_atom": 73, "magnetic_order": "none"}, "notes_on_the_results": {"notes": ["Within 1.5 eV of the Fermi level the density of states, per eV and atom and averaged over about 0.1 eV, is highest (1.25) at +1.00 eV. Within 1.5 eV of the Fermi level it is lowest (0.44) at −0.85 eV."]}, "run_times": {"this_property": ["Our DFT code, r²SCAN single point with density of states (10 atoms, 245 k-points, 1,521-point k-mesh for the density of states): 49 s on 16 vCPUs (AMD EPYC)."]}}